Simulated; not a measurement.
{"formula": "Ba2Mg12Ge7", "space_group": "P-3", "property": "elastic stiffness", "method": {"name": "r²SCAN, from the stresses under strains of about 1% with the atoms relaxed, at 0 K", "program": "dft", "known_error": "In our tests of r²SCAN on semiconductors and insulators without moments, the bulk modulus was typically 6% from the measured one (167 crystals), and the shear modulus 4%, mostly too high (57). The strained cells have tetrahedra with Blöchl's correction."}, "notes": ["The constants are the independent ones, in Voigt's notation, with x along a and y in the plane of a and b.", "The first three moduli are a polycrystal's, as Hill's means of Reuss's and Voigt's bounds, and they give the sound speeds and the Debye temperature. The hydrostatic bulk modulus is a single crystal's, in the limit of zero pressure. The minimum conductivity is Cahill's estimate of what vibrations alone would carry in the same solid fully disordered, at high temperature, and isn't the crystal's.", "An elastically stable crystal can still have unstable vibrations."], "caution": "The crystal's structure or ground state is in some doubt; see the notes after the results.", "values": {"bulk_modulus_GPa": 50.7, "shear_modulus_GPa": 40.9, "young_modulus_GPa": 96.6, "poisson_ratio": 0.18, "elastically_stable": true, "elastic_constants_GPa": {"C11": 111, "C12": 25.6, "C13": 19.8, "C33": 104, "C44": 38.0, "C14": -0.8, "C15": 3.8}, "density_g_per_cm3": 3.77, "hydrostatic_bulk_modulus_GPa": 50.6, "bulk_modulus_bounds_GPa": [50.6, 50.7], "shear_modulus_bounds_GPa": [40.6, 41.1], "universal_anisotropy_index": 0.06, "bulk_over_shear_modulus": 1.24, "young_moduli_along_x_y_z_GPa": [102, 102, 98.5], "linear_compressibilities_along_x_y_z_per_TPa": [6.28, 6.28, 7.21], "longitudinal_sound_speed_km_per_s": 5.28, "transverse_sound_speed_km_per_s": 3.29, "mean_sound_speed_km_per_s": 3.63, "debye_temperature_K": 382, "minimum_lattice_thermal_conductivity_W_per_m_K": 0.83}, "structure": {"cell": {"a": 11.098, "c": 4.438}, "sites": [["Ba", "2d", "1/3", "2/3", 0.2423], ["Mg", "6g", 0.0503, 0.4285, 0.7479], ["Mg", "6g", 0.1099, 0.2535, 0.2403], ["Ge", "1a", 0, 0, 0], ["Ge", "6g", 0.1133, 0.7038, 0.7445]], "relaxed_in": "r²SCAN", "starting_structure": "a calculated one from the Alexandria database"}, "ground_state": {"method": "r²SCAN", "program": "dft", "energy_above_hull_meV_per_atom": 15, "magnetic_order": "none"}, "notes_on_the_results": {"notes": ["The remaining notes are on the crystal's structure and ground state.", "In r²SCAN, a gap as narrow as this crystal's is often half the real one, or less."]}, "run_times": {"this_property": ["r²SCAN relaxation in a fixed cell for the elastic constants, 4 runs (21 atoms, 540 k-points): from 79 s (3 steps) to 85 s (4 steps) on 16 vCPUs (AMD EPYC), summing to 5.4 min."]}}